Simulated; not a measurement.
{"formula": "TiAs2", "space_group": "C2/m", "property": "orbital make-up of the electronic states", "method": {"name": "r²SCAN, with Löwdin's projections of the states", "program": "our DFT code", "known_error": "In our tests on 61 crystals, our DFT code and VASP agreed within 0.05 eV on a centre and 1 point on a share nine times in ten, but another choice of orbitals often changes a share by 10 to 60% of itself, and typically moves a centre by 0.1 eV, or by 0.3 for an early metal's d and 0.7 for a metal's p."}, "notes": ["Our DFT code projects the states on free atoms' orbitals, made orthogonal by Löwdin's method, and our own script averages over energy, so counts and shares are approximate.", "A shell's centre is the mean energy of the middle 80% of its filled states, over all its element's atoms, and its marks are the means around their 10% and 90% points. Its count includes its share of the bonds, so a formally empty shell has one too.", "Energies are from the Fermi level, and states are counted down to −17 eV. A shell may have gaps between its marks, so its centre is a mean and needn't be a level. Weight in a distant band can pull a mark far out, and the centre too.", "Densities of states are of both spins, and are converged to about 5%, except beside narrow peaks and in dips. Those at the Fermi level are averaged over about 0.1 eV, so beside a steep edge they take in its tail.", "The rest of the states lies in shells that aren't named, such as most elements' outer s, or in no orbital, as between the atoms. Most metals' empty p shells aren't projected on, so their neighbours' counts and shares take in part of that weight."], "caution": "The crystal's structure or ground state is in some doubt; see the notes after the results.", "values": {"filled_shells": {"Ti 3d": {"electrons_per_atom": 3.0, "centre_eV": -2.29, "lower_mark_eV": -6.7, "upper_mark_eV": -0.6}, "As 4s": {"electrons_per_atom": 1.7, "centre_eV": -11.29, "lower_mark_eV": -13.6, "upper_mark_eV": -6.2}, "As 4p": {"electrons_per_atom": 3.5, "centre_eV": -3.76, "lower_mark_eV": -7.8, "upper_mark_eV": -1.4}}, "states_at_the_fermi_level_per_eV_per_atom": 0.33, "mean_states_per_eV_per_atom_in_ranges_from_the_fermi_level": {"−1.5 to 0 eV": 0.42, "−0.3 to 0 eV": 0.26, "0 to 0.3 eV": 0.47, "0 to 1.5 eV": 0.65}, "shares_at_the_fermi_level_percent": {"Ti 3d": 60, "As 4p": 35, "As 4s": 2, "the rest": 3}, "states_at_the_fermi_level_per_eV_per_atom_of_its_element": {"Ti 3d": 0.6, "As 4s": 0.011, "As 4p": 0.18}}, "structure": {"cell": {"a": 9.085, "b": 3.515, "c": 7.129, "beta": 112.94}, "sites": [["Ti", "4i", 0.1712, 0, 0.1773], ["As", "4i", 0.1514, 0, 0.539], ["As", "4i", 0.4458, 0, 0.1416]], "relaxed_in": "r²SCAN", "starting_structure": "a calculated one from the Alexandria database"}, "ground_state": {"method": "r²SCAN", "program": "our DFT code", "energy_above_hull_meV_per_atom": 56, "magnetic_order": "none"}, "notes_on_the_results": {"notes": ["Within 1.5 eV of the Fermi level the density of states, per eV and atom and averaged over about 0.1 eV, is highest (1.00) at the upper end of that range. Within 1.5 eV of the Fermi level it is lowest (0.25) at −0.25 eV.", "The remaining notes are on the crystal's structure and ground state.", "Another structure of this formula, one from the Materials Project in space group Pnnm, lies 44 meV per atom below the crystal."]}, "run_times": {"this_property": ["Our DFT code, r²SCAN single point with density of states (6 atoms, 11×11×11 k-mesh, 21×21×21 k-mesh for the density of states): 75 s on 16 vCPUs (Intel Xeon)."]}}